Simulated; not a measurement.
{"series": "XPS lines: A vacancy of O (3-fold in the interior), in a stack of monoclinic HfO₂(010) between W(110) electrodes with 5.6 more O per nm², by its depth", "what_changes": "its depth. The atom with the hole differs too, as each member says", "about": "These values are gathered from the members' own records, and the series may have further members that aren't given here. A pair of members is compared in the methods that have both. The methods disagree on it if two put it in opposite orders, each by more than any stated margin, and it's otherwise too close to tell if one is within that margin. Signs are counted likewise. A percentage is null where the mean size is within the margin. Agreement between methods doesn't show that they're right.", "quantities": [{"quantity": "the change that the defect makes in an atom's Hf 4f binding energy, in eV", "methods_and_checks": ["XPS binding energies by ΔSCF in VASP 6.6.1, with plane waves to 420 eV and PAW potentials, in the meta-GGA r²SCAN, the meta-GGA LAK and the GGA PBEsol, each self-consistent. A binding energy is the total energy with one core electron taken from one atom, less the ground state's, with the atoms held. The valence electrons relax about the hole. The hole is spherical and has no spin, and the other core electrons are frozen, so there are no multiplets, spin–orbit splittings, satellites or widths. The structures were relaxed beforehand in our DFT code's r²SCAN. The runs have the one k-point (¼, ¼, 0), 0.2 eV of Gaussian smearing and no spin. The electron goes to the Fermi level, so the cell stays neutral. The hole's periodic images are removed by this study's own model of a Gaussian charge between grounded plates, with the oxide's calculated optical permittivity. The metal's electrons screen the hole, partly on its own atom, whose gain is counted in the bands within about 1 eV of the Fermi level. Holes are made only in the metal and within about 5.5 Å of it, since in so small a cell a further one and its images can pull the oxide's conduction band down to the Fermi level. The defect has the lowest form that a search found near its site, from starts that were built by rule or proposed by learned potentials. It's named as it was built, and its bonds show what it became. Only a few of the added and near atoms have a hole. Most near ones were picked for a bond to an added atom or for the largest change of their potential in our DFT code, so they aren't typical. The Fermi level sets its charge. Its own images are removed by that model too, with the static permittivity and a charge that is fitted to the far atoms' levels. Each binding energy is calculated as a difference from the same line in a gas. A shift uses no measured value. Against measurements, this study's HSE06 values (r²SCAN's at metals) were off on average by 0.32 eV (28.4%) in 55 shifts of atoms at interfaces or defects (with the right sign in 50 of the 51 of 0.3 eV or more), 0.33 eV (12.1%) in 16 shifts between layers (with the right sign in 16 of the 16 of 0.3 eV or more) and 0.42 eV (42% of a typical shift of 1 eV) in 38 lines counted from another element's or from a metal's Fermi level. Our marks are 25% with nine right signs in ten for each of the first two groups, and 0.5 eV for the third. By those, the first misses. Without GeO₂'s values, whose miss led us to change Ge's PAW file, the first group was 0.29 eV (26.6%) off, and the first misses. 49 more measured values have no calculated one. A measured peak's assignment to a bonding is itself often inferred, and some were measured on another shell, as Ga's and Ge's 3d. As a test of the frozen core, HSE06's shifts between gas molecules were set against all-electron ΔSCF in PySCF: Hf 4f was, on average over 3 shifts, 0.29 eV (21%) too large. Each value is one atom's, in one small model, and atoms of one bonding differ by a few tenths of an eV in a glass. The core is frozen but for the hole."], "members": [{"member": "a vacancy of O (built at O79), 1.8 Å into the monoclinic HfO₂(010) from the electrode's outer plane at interface 1: Hf87, 2.0 Å from the defect's centre, with bonds to six O", "note": "In r²SCAN, LAK and PBEsol the hole on Hf87 with the defect takes much of an electron from the metal, so its line is a well-screened state's, up to about 1 eV under the poorly screened one. In r²SCAN, LAK and PBEsol the hole on Hf87 in the clean stack takes much of an electron from the metal, so its line is a well-screened state's, up to about 1 eV under the poorly screened one.", "r²SCAN": -0.79, "LAK": -0.82, "PBEsol": -0.7}, {"member": "a vacancy of O (built at O93), 3.9 Å into the monoclinic HfO₂(010) from the electrode's outer plane at interface 1: Hf88, 2.8 Å from the defect's centre, with bonds to six O", "note": "With the defect, 6 bonds beyond the defect's own atoms have formed or broken, so the changes include a rearrangement of the stack. In r²SCAN, LAK and PBEsol the hole on Hf88 with the defect takes much of an electron from the metal, so its line is a well-screened state's, up to about 1 eV under the poorly screened one. In r²SCAN, LAK and PBEsol the hole on Hf88 in the clean stack takes much of an electron from the metal, so its line is a well-screened state's, up to about 1 eV under the poorly screened one.", "r²SCAN": -1.07, "LAK": -1.11, "PBEsol": -0.97}, {"member": "a vacancy of O (built at O241), 1.9 Å into the monoclinic HfO₂(010) from the electrode's outer plane at interface 2: Hf232, 2.0 Å from the defect's centre, with bonds to six O and one W", "note": "In r²SCAN, LAK and PBEsol the hole on Hf232 with the defect takes much of an electron from the metal, so its line is a well-screened state's, up to about 1 eV under the poorly screened one.", "r²SCAN": -0.05, "LAK": -0.05, "PBEsol": -0.02}], "agreement": {"margin": 0.1, "all methods": {"on_each_member's_sign": {"agree": 2, "disagree": 0, "too_close_to_tell": 1}, "on_each_pair's_order": {"agree": 3, "disagree": 0}}, "LAK against r²SCAN": {"on_each_member's_sign": {"agree": 2, "disagree": 0, "too_close_to_tell": 1}, "on_each_pair's_order": {"agree": 3, "disagree": 0}, "mean_difference": -0.0233, "mean_absolute_difference_as_percent_of_the_mean_size": 3.7, "mean_absolute_difference_in_changes_between_members_as_percent_of_their_mean_size": 3.9}, "PBEsol against r²SCAN": {"on_each_member's_sign": {"agree": 2, "disagree": 0, "too_close_to_tell": 1}, "on_each_pair's_order": {"agree": 3, "disagree": 0}, "mean_difference": 0.0733, "mean_absolute_difference_as_percent_of_the_mean_size": 11.5, "mean_absolute_difference_in_changes_between_members_as_percent_of_their_mean_size": 6.9}}}, {"quantity": "the change that the defect makes in an atom's O 1s binding energy, in eV", "methods_and_checks": ["XPS binding energies by ΔSCF in VASP 6.6.1, with plane waves to 420 eV and PAW potentials, in the meta-GGA r²SCAN, the meta-GGA LAK and the GGA PBEsol, each self-consistent. A binding energy is the total energy with one core electron taken from one atom, less the ground state's, with the atoms held. The valence electrons relax about the hole. The hole is spherical and has no spin, and the other core electrons are frozen, so there are no multiplets, spin–orbit splittings, satellites or widths. The structures were relaxed beforehand in our DFT code's r²SCAN. The runs have the one k-point (¼, ¼, 0), 0.2 eV of Gaussian smearing and no spin. The electron goes to the Fermi level, so the cell stays neutral. The hole's periodic images are removed by this study's own model of a Gaussian charge between grounded plates, with the oxide's calculated optical permittivity. The metal's electrons screen the hole, partly on its own atom, whose gain is counted in the bands within about 1 eV of the Fermi level. Holes are made only in the metal and within about 5.5 Å of it, since in so small a cell a further one and its images can pull the oxide's conduction band down to the Fermi level. The defect has the lowest form that a search found near its site, from starts that were built by rule or proposed by learned potentials. It's named as it was built, and its bonds show what it became. Only a few of the added and near atoms have a hole. Most near ones were picked for a bond to an added atom or for the largest change of their potential in our DFT code, so they aren't typical. The Fermi level sets its charge. Its own images are removed by that model too, with the static permittivity and a charge that is fitted to the far atoms' levels. Each binding energy is calculated as a difference from the same line in a gas, and put on an absolute scale by the measured O 1s at 539.9 eV in H₂O (as given in Huang, J. Chem. Theory Comput., 20, 7990, 2024). A shift uses no measured value. Against measurements, this study's HSE06 values (r²SCAN's at metals) were off on average by 0.32 eV (28.4%) in 55 shifts of atoms at interfaces or defects (with the right sign in 50 of the 51 of 0.3 eV or more), 0.33 eV (12.1%) in 16 shifts between layers (with the right sign in 16 of the 16 of 0.3 eV or more) and 0.42 eV (42% of a typical shift of 1 eV) in 38 lines counted from another element's or from a metal's Fermi level. Our marks are 25% with nine right signs in ten for each of the first two groups, and 0.5 eV for the third. By those, the first misses. Without GeO₂'s values, whose miss led us to change Ge's PAW file, the first group was 0.29 eV (26.6%) off, and the first misses. 49 more measured values have no calculated one. A measured peak's assignment to a bonding is itself often inferred, and some were measured on another shell, as Ga's and Ge's 3d. Of the shifts in the first two groups, O's 12 were 0.50 eV (32.1%) off. As a test of the frozen core, HSE06's shifts between gas molecules were set against all-electron ΔSCF in PySCF: O 1s was, on average over 15 shifts, 0.02 eV (1%) off. Each value is one atom's, in one small model, and atoms of one bonding differ by a few tenths of an eV in a glass. The core is frozen but for the hole."], "members": [{"member": "a vacancy of O (built at O79), 1.8 Å into the monoclinic HfO₂(010) from the electrode's outer plane at interface 1: O81, 2.2 Å from the defect's centre, with bonds to two Hf and one W", "r²SCAN": -0.56, "LAK": -0.58, "PBEsol": -0.59}, {"member": "a vacancy of O (built at O93), 3.9 Å into the monoclinic HfO₂(010) from the electrode's outer plane at interface 1: O247, 2.0 Å from the defect's centre, with bonds to two Hf and one W", "note": "With the defect, 6 bonds beyond the defect's own atoms have formed or broken, so the changes include a rearrangement of the stack.", "r²SCAN": 0.2, "LAK": 0.2, "PBEsol": 0.17}, {"member": "a vacancy of O (built at O93), 3.9 Å into the monoclinic HfO₂(010) from the electrode's outer plane at interface 1: O81, 2.5 Å from the defect's centre, with bonds to two Hf and one W", "note": "With the defect, 6 bonds beyond the defect's own atoms have formed or broken, so the changes include a rearrangement of the stack.", "r²SCAN": -0.85, "LAK": -0.86, "PBEsol": -0.91}, {"member": "a vacancy of O (built at O241), 1.9 Å into the monoclinic HfO₂(010) from the electrode's outer plane at interface 2: O224, 2.2 Å from the defect's centre, with bonds to three Hf", "r²SCAN": 0.28, "LAK": 0.26, "PBEsol": 0.26}], "agreement": {"margin": 0.1, "all methods": {"on_each_member's_sign": {"agree": 4, "disagree": 0}, "on_each_pair's_order": {"agree": 5, "disagree": 0, "too_close_to_tell": 1}}, "LAK against r²SCAN": {"on_each_member's_sign": {"agree": 4, "disagree": 0}, "on_each_pair's_order": {"agree": 5, "disagree": 0, "too_close_to_tell": 1}, "mean_difference": -0.0125, "mean_absolute_difference_as_percent_of_the_mean_size": 2.6, "mean_absolute_difference_in_changes_between_members_as_percent_of_their_mean_size": 1.7}, "PBEsol against r²SCAN": {"on_each_member's_sign": {"agree": 4, "disagree": 0}, "on_each_pair's_order": {"agree": 5, "disagree": 0, "too_close_to_tell": 1}, "mean_difference": -0.035, "mean_absolute_difference_as_percent_of_the_mean_size": 7.4, "mean_absolute_difference_in_changes_between_members_as_percent_of_their_mean_size": 2.9}}}, {"quantity": "the change that the defect makes in an atom's W 4f binding energy, in eV", "methods_and_checks": ["XPS binding energies by ΔSCF in VASP 6.6.1, with plane waves to 420 eV and PAW potentials, in the meta-GGA r²SCAN, the meta-GGA LAK and the GGA PBEsol, each self-consistent. A binding energy is the total energy with one core electron taken from one atom, less the ground state's, with the atoms held. The valence electrons relax about the hole. The hole is spherical and has no spin, and the other core electrons are frozen, so there are no multiplets, spin–orbit splittings, satellites or widths. The structures were relaxed beforehand in our DFT code's r²SCAN. The runs have the one k-point (¼, ¼, 0), 0.2 eV of Gaussian smearing and no spin. The electron goes to the Fermi level, so the cell stays neutral. The hole's periodic images are removed by this study's own model of a Gaussian charge between grounded plates, with the oxide's calculated optical permittivity. The metal's electrons screen the hole, partly on its own atom, whose gain is counted in the bands within about 1 eV of the Fermi level. Holes are made only in the metal and within about 5.5 Å of it, since in so small a cell a further one and its images can pull the oxide's conduction band down to the Fermi level. The defect has the lowest form that a search found near its site, from starts that were built by rule or proposed by learned potentials. It's named as it was built, and its bonds show what it became. Only a few of the added and near atoms have a hole. Most near ones were picked for a bond to an added atom or for the largest change of their potential in our DFT code, so they aren't typical. The Fermi level sets its charge. Its own images are removed by that model too, with the static permittivity and a charge that is fitted to the far atoms' levels. Each binding energy is calculated as a difference from the same line in a gas, and put on an absolute scale by the measured W 4f₇/₂ at 37.92 eV in W(CO)₆ (as given in Chen, Lawrence Berkeley Laboratory preprint LBL-11443, 1980). A shift uses no measured value. Against measurements, this study's HSE06 values (r²SCAN's at metals) were off on average by 0.32 eV (28.4%) in 55 shifts of atoms at interfaces or defects (with the right sign in 50 of the 51 of 0.3 eV or more), 0.33 eV (12.1%) in 16 shifts between layers (with the right sign in 16 of the 16 of 0.3 eV or more) and 0.42 eV (42% of a typical shift of 1 eV) in 38 lines counted from another element's or from a metal's Fermi level. Our marks are 25% with nine right signs in ten for each of the first two groups, and 0.5 eV for the third. By those, the first misses. Without GeO₂'s values, whose miss led us to change Ge's PAW file, the first group was 0.29 eV (26.6%) off, and the first misses. 49 more measured values have no calculated one. A measured peak's assignment to a bonding is itself often inferred, and some were measured on another shell, as Ga's and Ge's 3d. Of the shifts in the first two groups, W's 3 were 0.08 eV (22%) off, too small. As a test of the frozen core, HSE06's shifts between gas molecules were set against all-electron ΔSCF in PySCF: W 4f was, in one shift, 0.20 eV (5%) too large. Each value is one atom's, in one small model, and atoms of one bonding differ by a few tenths of an eV in a glass. The core is frozen but for the hole."], "members": [{"member": "a vacancy of O (built at O79), 1.8 Å into the monoclinic HfO₂(010) from the electrode's outer plane at interface 1: W72, 2.3 Å from the defect's centre, with bonds to ten W and one O", "r²SCAN": -0.3, "LAK": -0.29, "PBEsol": -0.28}, {"member": "a vacancy of O (built at O241), 1.9 Å into the monoclinic HfO₂(010) from the electrode's outer plane at interface 2: W15, 2.0 Å from the defect's centre, with bonds to ten W and two Hf", "r²SCAN": -0.47, "LAK": -0.49, "PBEsol": -0.41}], "agreement": {"margin": 0.1, "all methods": {"on_each_member's_sign": {"agree": 2, "disagree": 0}, "on_each_pair's_order": {"agree": 1, "disagree": 0}}, "LAK against r²SCAN": {"on_each_member's_sign": {"agree": 2, "disagree": 0}, "on_each_pair's_order": {"agree": 1, "disagree": 0}, "mean_difference": -0.005, "mean_absolute_difference_as_percent_of_the_mean_size": 3.9, "mean_absolute_difference_in_changes_between_members_as_percent_of_their_mean_size": 17.6}, "PBEsol against r²SCAN": {"on_each_member's_sign": {"agree": 2, "disagree": 0}, "on_each_pair's_order": {"agree": 1, "disagree": 0}, "mean_difference": 0.04, "mean_absolute_difference_as_percent_of_the_mean_size": 10.4, "mean_absolute_difference_in_changes_between_members_as_percent_of_their_mean_size": 23.5}}}]}